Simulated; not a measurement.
{"formula": "La2MnZrS6", "space_group": "P2_1/c", "property": "infrared spectrum", "method": {"name": "r²SCAN, from the harmonic vibrations at Γ and the Born charges, with those charges from Berry phases, and with the electronic permittivity in HSE06", "program": "dft", "known_error": "In our tests of r²SCAN on 200 measured infrared and Raman lines of 41 crystals, half of the frequencies were within 1.6% and nine in ten within 7%, soft ones worst, but no intensity was compared with a measurement; none of those tests was on a magnet."}, "notes": ["In our tests HSE06's electronic permittivity was 5% below the measured one in MnO, and 7 to 25% below PBEsol+U's in four oxides.", "By symmetry, the optical modes are 12Ag + 12Bg, seen in Raman spectra alone; and 17Au + 16Bu, seen in infrared spectra alone.", "Only a few kinds of bond are examined in naming a mode's motion, so it may also stretch others.", "The magnetic order has less symmetry than the atoms, and the modes are averaged over its domains, so any splitting that it causes is left out.", "The lines are at their harmonic, transverse frequencies. Stability away from Γ wasn't calculated. Intensities are areas, averaged over directions and for a mole of the formula as it's written. A relative one has the largest as 100, and is null where symmetry forbids the line. Brackets give the direction of the field that is absorbed. Only the main shares of the kinetic energy are given.", "The remaining notes are on the crystal's structure and ground state.", "r²SCAN can choose the wrong magnetic order, or give one to a crystal that really has none."], "caution": "Some of these results are doubtful; see the notes after them.", "values": {"infrared_active_lines": 33, "strongest_line_cm-1": 126, "its_intensity_km_per_mol": 954, "total_intensity_km_per_mol": 7338, "highest_polar_longitudinal_frequency_cm-1": 363, "lines": [{"frequency_cm-1": 51, "symmetry": "Au (∥ b)", "relative_intensity": 1, "raman_active": false, "kinetic_energy": "La 48%, S 22%, Zr 21%"}, {"frequency_cm-1": 73, "symmetry": "Au (∥ b)", "relative_intensity": 0, "raman_active": false, "kinetic_energy": "La 74%"}, {"frequency_cm-1": 73, "symmetry": "Bg", "relative_intensity": null, "raman_active": true, "kinetic_energy": "La 91%"}, {"frequency_cm-1": 75, "symmetry": "Bu (⊥ b)", "relative_intensity": 0, "raman_active": false, "kinetic_energy": "La 55%, Zr 26%, S 17%"}, {"frequency_cm-1": 80, "symmetry": "Bu (⊥ b)", "relative_intensity": 0, "raman_active": false, "kinetic_energy": "Mn 52%, Zr 29%"}, {"frequency_cm-1": 81, "symmetry": "Ag", "relative_intensity": null, "raman_active": true, "kinetic_energy": "La 91%"}, {"frequency_cm-1": 86, "symmetry": "Ag", "relative_intensity": null, "raman_active": true, "kinetic_energy": "La 96%"}, {"frequency_cm-1": 91, "symmetry": "Au (∥ b)", "relative_intensity": 0, "raman_active": false, "kinetic_energy": "La 34%, Mn 33%, Zr 23%"}, {"frequency_cm-1": 96, "symmetry": "Bg", "relative_intensity": null, "raman_active": true, "kinetic_energy": "La 76%, S 24%"}, {"frequency_cm-1": 97, "symmetry": "Ag", "relative_intensity": null, "raman_active": true, "kinetic_energy": "La 87%"}, {"frequency_cm-1": 100, "symmetry": "Bu (⊥ b)", "relative_intensity": 2, "raman_active": false, "kinetic_energy": "La 41%, Mn 36%, Zr 18%"}, {"frequency_cm-1": 101, "symmetry": "Au (∥ b)", "relative_intensity": 16, "raman_active": false, "kinetic_energy": "Mn 59%, La 19%"}, {"frequency_cm-1": 103, "symmetry": "Au (∥ b)", "relative_intensity": 0, "raman_active": false, "kinetic_energy": "Mn 51%, Zr 34%"}, {"frequency_cm-1": 106, "symmetry": "Bu (⊥ b)", "relative_intensity": 11, "raman_active": false, "kinetic_energy": "La 32%, Mn 28%, S 23%"}, {"frequency_cm-1": 116, "symmetry": "Bg", "relative_intensity": null, "raman_active": true, "kinetic_energy": "La 83%, S 17%"}, {"frequency_cm-1": 126, "symmetry": "Bu (⊥ b)", "relative_intensity": 100, "raman_active": false, "kinetic_energy": "S 44%, Mn 32%"}, {"frequency_cm-1": 133, "symmetry": "Au (∥ b)", "relative_intensity": 3, "raman_active": false, "kinetic_energy": "S 67%, Mn 17%"}, {"frequency_cm-1": 144, "symmetry": "Au (∥ b)", "relative_intensity": 47, "raman_active": false, "kinetic_energy": "S 58%, Zr 21%, La 17%"}, {"frequency_cm-1": 147, "symmetry": "Bu (⊥ b)", "relative_intensity": 66, "raman_active": false, "kinetic_energy": "S 64%, Mn 23%"}, {"frequency_cm-1": 153, "symmetry": "Ag", "relative_intensity": null, "raman_active": true, "kinetic_energy": "S 89%"}, {"frequency_cm-1": 157, "symmetry": "Bg", "relative_intensity": null, "raman_active": true, "kinetic_energy": "S 83%, La 17%"}, {"frequency_cm-1": 162, "symmetry": "Au (∥ b)", "relative_intensity": 18, "raman_active": false, "kinetic_energy": "S 62%, Mn 16%"}, {"frequency_cm-1": 163, "symmetry": "Bu (⊥ b)", "relative_intensity": 15, "raman_active": false, "kinetic_energy": "S 63%, Mn 20%"}, {"frequency_cm-1": 167, "symmetry": "Bg", "relative_intensity": null, "raman_active": true, "kinetic_energy": "S 92%"}, {"frequency_cm-1": 170, "symmetry": "Bu (⊥ b)", "relative_intensity": 12, "raman_active": false, "kinetic_energy": "S 37%, Zr 33%, Mn 21%"}, {"frequency_cm-1": 171, "symmetry": "Ag", "relative_intensity": null, "raman_active": true, "kinetic_energy": "S 98%"}, {"frequency_cm-1": 176, "symmetry": "Au (∥ b)", "relative_intensity": 16, "raman_active": false, "kinetic_energy": "Mn 38%, S 36%, Zr 16%"}, {"frequency_cm-1": 178, "symmetry": "Ag", "relative_intensity": null, "raman_active": true, "kinetic_energy": "S 99%"}, {"frequency_cm-1": 180, "symmetry": "Au (∥ b)", "relative_intensity": 2, "raman_active": false, "kinetic_energy": "S 56%, Mn 18%, Zr 18%"}, {"frequency_cm-1": 180, "symmetry": "Bu (⊥ b)", "relative_intensity": 19, "raman_active": false, "kinetic_energy": "S 46%, Mn 26%, Zr 18%"}, {"frequency_cm-1": 185, "symmetry": "Bg", "relative_intensity": null, "raman_active": true, "kinetic_energy": "S 92%"}, {"frequency_cm-1": 191, "symmetry": "Au (∥ b)", "relative_intensity": 79, "raman_active": false, "kinetic_energy": "S 60%, Zr 27%"}, {"frequency_cm-1": 200, "symmetry": "Au (∥ b)", "relative_intensity": 25, "raman_active": false, "kinetic_energy": "S 58%, Zr 23%"}, {"frequency_cm-1": 202, "symmetry": "Bu (⊥ b)", "relative_intensity": 80, "raman_active": false, "kinetic_energy": "S 74%, Zr 18%"}, {"frequency_cm-1": 204, "symmetry": "Bg", "relative_intensity": null, "raman_active": true, "kinetic_energy": "S 92%"}, {"frequency_cm-1": 210, "symmetry": "Bu (⊥ b)", "relative_intensity": 43, "raman_active": false, "kinetic_energy": "S 77%", "motion": "stretches Mn–S"}, {"frequency_cm-1": 215, "symmetry": "Ag", "relative_intensity": null, "raman_active": true, "kinetic_energy": "S 97%"}, {"frequency_cm-1": 216, "symmetry": "Bu (⊥ b)", "relative_intensity": 16, "raman_active": false, "kinetic_energy": "Zr 34%, Mn 26%, S 22%"}, {"frequency_cm-1": 236, "symmetry": "Ag", "relative_intensity": null, "raman_active": true, "kinetic_energy": "S 95%"}, {"frequency_cm-1": 238, "symmetry": "Au (∥ b)", "relative_intensity": 37, "raman_active": false, "kinetic_energy": "S 82%"}, {"frequency_cm-1": 244, "symmetry": "Ag", "relative_intensity": null, "raman_active": true, "kinetic_energy": "S 96%"}, {"frequency_cm-1": 247, "symmetry": "Bg", "relative_intensity": null, "raman_active": true, "kinetic_energy": "S 96%"}, {"frequency_cm-1": 251, "symmetry": "Au (∥ b)", "relative_intensity": 19, "raman_active": false, "kinetic_energy": "S 77%", "motion": "stretches Mn–S"}, {"frequency_cm-1": 262, "symmetry": "Bg", "relative_intensity": null, "raman_active": true, "kinetic_energy": "S 97%"}, {"frequency_cm-1": 267, "symmetry": "Ag", "relative_intensity": null, "raman_active": true, "kinetic_energy": "S 100%", "motion": "stretches Zr–S"}, {"frequency_cm-1": 268, "symmetry": "Bu (⊥ b)", "relative_intensity": 11, "raman_active": false, "kinetic_energy": "S 91%"}, {"frequency_cm-1": 270, "symmetry": "Ag", "relative_intensity": null, "raman_active": true, "kinetic_energy": "S 100%", "motion": "stretches Zr–S and Mn–S"}, {"frequency_cm-1": 271, "symmetry": "Bu (⊥ b)", "relative_intensity": 4, "raman_active": false, "kinetic_energy": "S 95%", "motion": "stretches Zr–S"}, {"frequency_cm-1": 279, "symmetry": "Au (∥ b)", "relative_intensity": 17, "raman_active": false, "kinetic_energy": "S 92%", "motion": "stretches Zr–S"}, {"frequency_cm-1": 282, "symmetry": "Bg", "relative_intensity": null, "raman_active": true, "kinetic_energy": "S 99%"}, {"frequency_cm-1": 289, "symmetry": "Au (∥ b)", "relative_intensity": 9, "raman_active": false, "kinetic_energy": "S 86%", "motion": "stretches Zr–S"}, {"frequency_cm-1": 291, "symmetry": "Bu (⊥ b)", "relative_intensity": 34, "raman_active": false, "kinetic_energy": "S 86%", "motion": "stretches Zr–S"}, {"frequency_cm-1": 301, "symmetry": "Bu (⊥ b)", "relative_intensity": 66, "raman_active": false, "kinetic_energy": "S 85%", "motion": "stretches Zr–S"}, {"frequency_cm-1": 302, "symmetry": "Au (∥ b)", "relative_intensity": 0, "raman_active": false, "kinetic_energy": "S 78%, Zr 21%", "motion": "stretches Zr–S"}, {"frequency_cm-1": 323, "symmetry": "Bg", "relative_intensity": null, "raman_active": true, "kinetic_energy": "S 99%", "motion": "stretches Zr–S and Mn–S"}, {"frequency_cm-1": 345, "symmetry": "Bg", "relative_intensity": null, "raman_active": true, "kinetic_energy": "S 99%", "motion": "stretches Zr–S"}, {"frequency_cm-1": 356, "symmetry": "Ag", "relative_intensity": null, "raman_active": true, "kinetic_energy": "S 100%", "motion": "stretches Zr–S and Mn–S"}]}, "structure": {"cell": {"a": 6.564, "b": 7.227, "c": 11.515, "beta": 123.81}, "sites": [["La", "4e", 0.2122, 0.0958, 0.7467], ["Mn", "2a", 0, 0, 0], ["Zr", "2d", 0.5, 0, 0.5], ["S", "4e", 0.1252, 0.1863, 0.4435], ["S", "4e", 0.2632, 0.6914, 0.4418], ["S", "4e", 0.3657, 0.0314, 0.2472]], "relaxed_in": "r²SCAN", "starting_structure": "a calculated one from the Alexandria database"}, "ground_state": {"method": "r²SCAN", "program": "dft", "energy_above_hull_meV_per_atom": 15, "magnetic_order": "antiferromagnetic"}, "notes_on_the_results": {"notes": ["The second strongest line, at 202 cm⁻¹, is 80% as strong as the strongest, so a small error could make them change places.", "The Born charges, as means over directions and each element's atoms, are 4.27 for La, 2.88 for Mn, 5.97 for Zr and −2.90 for S. A line's dipole needn't follow from the mean Born charges, since their principal values run from −4.39 to −1.83 for S.", "The remaining notes are on the crystal's structure and ground state.", "Without a U, the gap in r²SCAN of a compound with moments on an open d shell can be several times too narrow."]}, "run_times": {"this_property": ["r²SCAN finite-difference Γ-point phonons with their ground state (40 atoms, 16 k-points, spin-polarised): 37 min on 16 vCPUs (AMD EPYC).", "r²SCAN single point with Berry-phase polarisation, 61 runs (40 atoms, 45 k-points, spin-polarised): 59 s to 4.1 min each on 16 vCPUs, summing to 2.5 h.", "HSE06 single point (40 atoms, 9 k-points, spin-polarised): 2.7 min on 16 vCPUs (Intel Xeon).", "HSE06 DFPT permittivity and Born charges with their ground state (40 atoms, 9 k-points, further k-points of its own for the field's response, spin-polarised): 41 min on 32 vCPUs (Intel Xeon).", "Together these used 72 vCPU-hours."]}}